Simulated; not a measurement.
{"formula": "Ag3SbSe2S2", "space_group": "C2", "property": "lattice thermal conductivity", "of": {"temperature_K": 600}, "method": {"name": "the phonons' Boltzmann equation with three-phonon, four-phonon and isotope scattering, and wave-like tunnelling between branches, on forces from r²SCAN+rVV10", "program": "The DFT code, phono3py 4.13 and FourPhonon 1.3, with our own scripts for the force constants", "known_error": "In our tests near 300 K, some in PBEsol, crystals that were too anharmonic for this method or had imaginary modes came out at 0.3 to 4 times the measured value."}, "notes": ["Se and S are ordered here on sites with like surroundings, over which a real sample may mix them at random. The conductivity is the ordered model's. Scattering by disorder is left out, so the disordered alloy's may be several times lower, above all where it mixes unlike masses.", "An element's sites are numbered in the order in which the structure lists them.", "Wavevectors q are in the reciprocal axes of the conventional cell.", "The values leave out spin–orbit coupling.", "The remaining notes are on the crystal's structure and ground state.", "r²SCAN+rVV10 puts Cu's and Ag's filled d levels too high, so such a compound's gap is typically 0.6 to 1.1 eV too narrow, and can close."], "caution": "Some of these results are doubtful; see the notes after them.", "values": {"conductivity_W_per_m_K": null}, "structure": {"cell": {"a": 12.639, "b": 5.698, "c": 6.149, "beta": 118.61}, "sites": [["Ag", "2a", 0, 0, 0], ["Ag", "4c", 0.2191, 0.3434, 0.2694], ["Sb", "2b", 0, 0.4438, 0.5], ["Se", "4c", 0.1435, 0.169, 0.8354], ["S", "4c", 0.1099, 0.6717, 0.3511]], "relaxed_in": "r²SCAN+rVV10", "starting_structure": "a calculated one from the Open Quantum Materials Database"}, "ground_state": {"method": "r²SCAN+rVV10", "program": "dft", "energy_above_hull_meV_per_atom": 42, "magnetic_order": "none"}, "notes_on_the_results": {"notes": ["The conductivity isn't settled, since in displacements as large as thermal motion's at 600 K the cubic forces are 35.0% of the harmonic ones, and we trust force constants of the lattice at rest only up to 30%. The fitted force constants give no imaginary phonon.", "Its phonons' widths are on average 30.7% of their frequencies, counting none as over 100%, where we trust this perturbation theory only up to 8%. Without four-phonon scattering, whose calculated rates are unsure once they are so high, the mean width would be 13.1%. The solution itself came to 0.26 W/(m K), as a mean over directions. That and the figures below may be far off, and count as no values. In our tests, crystals that were too anharmonic mostly came out at 0.4 to 0.9 times their measured conductivities, but CuI at 4 times. The force constants were fitted to the forces in 178 randomly displaced supercells, with Born charges found by perturbation theory with r²SCAN.", "By direction, the solution came to 0.27 W/(m K) along a, 0.22 along b and 0.31 along c, and its principal values are 0.22, 0.26 and 0.31. The lowest lies along b.", "The heat capacity is 1.68 MJ/(m³ K). In displacements as large as classical thermal motion's, the cubic forces are 35% of the harmonic ones. The strongest bonds set that figure, which says little of a loosely held atom. Over all the modes, most of which carry little heat, the phonons' widths are on average 30.7% of their frequencies, and would be 13.1% without four-phonon scattering. Four-phonon collisions make 46% of the scattering of those that carry the heat.", "Half of the heat is carried by phonons below 19 cm⁻¹, and nine tenths below 91, in a spectrum that reaches 352 and whose widest gap runs from 246 to 325. Half is carried by free paths of over 2.6 nm, in modes that hold 0.38% of the heat capacity. Half is carried by phonons that are faster than 1.4 km/s, and half by those that live longer than 1.5 ps. These medians follow whichever modes still carry the heat, so more scattering can raise them.", "By frequency, in steps of 25 cm⁻¹ from zero, the shares of the heat are 66, 16, 7, 3, 2, 0, 0, 0 and 3%, with 4% above 225. By branch, counted from the lowest at each wavevector, the first 6 carry 29, 40, 9, 1, 1 and 1%, and the other 18 together 19%.", "These are the 8 modes with the largest shares of the heat on this mesh of 1,430 wavevectors, each with its number of equivalent wavevectors, its frequency, speed and lifetime, and their joint share: branch 2 at q = (1/5, 0, 0), ×2, 11 cm⁻¹, 1.7 km/s, 14 ps, 4.5%; branch 2 at q = (1/5, 1/13, 0), ×4, 14 cm⁻¹, 1.7 km/s, 8.1 ps, 4.0%; branch 2 at q = (0, 1/13, 1/11), ×4, 11 cm⁻¹, 1.9 km/s, 5.3 ps, 3.2%; branch 1 at q = (1/5, 1/13, −1/11), ×4, 9 cm⁻¹, 1.6 km/s, 5.7 ps, 2.4%; branch 1 at q = (1/5, 1/13, 0), ×4, 8 cm⁻¹, 1.3 km/s, 8.6 ps, 2.4%; branch 2 at q = (1/5, 0, −1/11), ×2, 12 cm⁻¹, 1.9 km/s, 6.2 ps, 2.2%; branch 1 at q = (0, 0, 1/11), ×2, 7 cm⁻¹, 1.8 km/s, 7.4 ps, 2.2%; branch 1 at q = (0, 1/13, 0), ×2, 5 cm⁻¹, 1.7 km/s, 10 ps, 2.2%. The modes nearest Γ also stand for the longer waves that the mesh misses, so their shares, and those of the lowest frequencies, depend on the mesh. The four-phonon rates are sampled at random, so the lifetime and share of a mode that is scattered mostly that way can be far off.", "It would be 27% higher without four-phonon scattering, the same with one isotope of each element, and the same by relaxation times, which treat every collision as resisting the flow. Tunnelling between modes gives 78% of it, or 0.20 W/(m K), which is left out of the shares of the heat above. Our own correction for the longest sound waves, which phono3py's mesh samples poorly, gives 3% of the conductivity. In grains of 100 nm, whose walls scatter every phonon, it is 0.26 W/(m K), or 100% as much. Of the heat in those grains, tunnelling aside, half is carried below 19 cm⁻¹ and nine tenths below 93, and the lowest three branches carry 77%. With the bulk crystal's tunnelling, the conductivity within such a grain is 0.27 W/(m K) along a, 0.22 along b and 0.30 along c. Tunnelling isn't calculated again for the mean values without four-phonon scattering, with one isotope of each element and in grains, but is held at 0.20 W/(m K).", "By the fitted force constants, the lowest optical mode at Γ is 39 cm⁻¹, with 70% of its kinetic energy on Ag (41% on Ag1 and 28% on Ag2) and 26% on Se; and the lowest mode of the waves that double the cell, at q = (1, 0, 1/2), is 25 cm⁻¹, with 66% of its kinetic energy on Ag (37% on Ag2 and 28% on Ag1) and 31% on Se. Under 40 cm⁻¹ the fit can be off by tens of cm⁻¹, and can hide a weak instability.", "At 600 K its phonons are strongly damped. Heat then also shifts their frequencies, which is left out, and can change the value by a third or more.", "A separate calculation of its harmonic spectrum, by frozen waves, found no imaginary mode at its own wavevectors.", "The remaining notes are on the crystal's structure and ground state.", "The crystal's relaxation moved far from the starting structure."]}, "run_times": {"this_property": ["Drawing of randomly displaced supercells: 1 s on 4 vCPUs (Intel Xeon).", "r²SCAN+rVV10 single point, 144 runs: from 7 s (32 atoms, 2×2×2 k-mesh) to 20 s (40 atoms, 16 k-points) on 16 vCPUs (AMD EPYC), summing to 29 min.", "r²SCAN+rVV10 single point, 38 runs (24 atoms): from 15 s to 29 s (both of those: 12 k-points) on 4 vCPUs (AMD EPYC), summing to 13 min.", "r²SCAN DFPT permittivity and Born charges with their ground state (8 atoms, 200 k-points, further k-points of its own for the field's response): 76 s on 16 vCPUs (AMD EPYC).", "phono3py and FourPhonon, phonon Boltzmann transport with three-phonon scattering and randomly sampled four-phonon processes, after a fit of force constants to given forces (8 atoms, 1,430 three-phonon q-points): 10 min on 16 vCPUs (AMD EPYC).", "Together these used 12 vCPU-hours."]}}